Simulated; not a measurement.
{"formula": "C9H9F3N4O4", "space_group": "P-1", "property": "Bader charges", "method": {"name": "r²SCAN+rVV10, with Bader's analysis of the density", "program": "our DFT code", "known_error": "In our tests on over 100 crystals, our DFT code's and VASP's mean charges of an element differed by 0.01 e in the median, and by about 0.3 e at most, in perchlorates, where our DFT code's match a calculation with all the electrons."}, "notes": ["Sites are numbered by element in the order of the structure's list, and are given only where an element's atoms differ by 0.05 e or more.", "A Bader charge is not an oxidation state: in a salt it's usually smaller, and in an alloy it also counts how the atoms share the space.", "Our own script averages the atoms' charges, and gives any maximum of the density on a bond between two like atoms of a non-metal or metalloid to those atoms.", "The remaining notes are on the crystal's structure and ground state.", "In a crystal of molecules, the gap in r²SCAN+rVV10 was typically 35 to 45% narrower than by G₀W₀ in our tests."], "caution": "The crystal's structure or ground state is in some doubt; see the notes after the results.", "structure": {"cell": {"a": 5.11, "b": 8.472, "c": 12.784, "alpha": 91.49, "beta": 95.8, "gamma": 103.24}, "sites": [["C", "2i", -0.0124, 0.1702, 0.2897], ["C", "2i", 0.2002, 0.6663, 0.2148], ["C", "2i", 0.1855, 0.2377, 0.0215], ["C", "2i", 0.2392, 0.4105, 0.2972], ["C", "2i", 0.2564, 0.0257, 0.41], ["C", "2i", 0.3733, 0.6136, 0.5793], ["C", "2i", 0.4125, 0.3537, 0.6614], ["C", "2i", 0.371, 0.3195, 0.3632], ["C", "2i", 0.4164, 0.2201, 0.1054], ["H", "2i", 0.0993, 0.3932, 0.5588], ["H", "2i", 0.0644, 0.5846, 0.1558], ["H", "2i", 0.0855, 0.7313, 0.2605], ["H", "2i", 0.1765, 0.9345, 0.732], ["H", "2i", 0.075, 0.9285, 0.3968], ["H", "2i", 0.2344, 0.6601, 0.8294], ["H", "2i", 0.3072, 0.0577, 0.4936], ["H", "2i", 0.3464, 0.7538, 0.1769], ["H", "2i", 0.423, -0.0119, 0.3776], ["O", "2i", 0.2383, 0.6819, 0.5175], ["O", "2i", 0.3139, 0.2084, 0.6667], ["O", "2i", 0.3945, 0.646, 0.8828], ["O", "2i", 0.4096, 0.0948, 0.1493], ["N", "2i", 0.0015, 0.3175, 0.2515], ["N", "2i", 0.2027, 0.1662, 0.357], ["N", "2i", 0.2823, 0.4505, 0.5993], ["N", "2i", 0.3442, 0.5705, 0.2828], ["F", "2i", -0.0494, 0.1396, 0.0375], ["F", "2i", 0.1519, 0.3899, 0.0215], ["F", "2i", 0.2445, 0.2, 0.925]], "relaxed_in": "r²SCAN+rVV10", "starting_structure": "a measured one from the Crystallography Open Database"}, "values": {"mean_charges_e": {"C": 1.14, "H": 0.21, "O": -1.23, "N": -1.31, "F": -0.67}, "charges_of_unlike_sites_e": {"C1": 1.1, "C2": 0.31, "C3": 1.9, "C4": 1.01, "C5": 0.3, "C6": 1.46, "C7": 1.96, "C8": 0.44, "C9": 1.8, "H1": 0.52, "H2": 0.08, "H3": 0.07, "H4": 0.19, "H5": 0.12, "H6": 0.64, "H7": 0.08, "H8": 0.11, "H9": 0.08}, "mean_basin_volumes_Å3": {"C": 6.5, "H": 4.8, "O": 17.4, "N": 12.1, "F": 14.8}}, "ground_state": {"method": "r²SCAN+rVV10", "program": "our DFT code", "energy_above_hull_meV_per_atom": 207, "magnetic_order": "none"}, "notes_on_the_results": {"notes": ["The remaining notes are on the crystal's structure and ground state.", "The crystal's relaxation moved far from the starting structure.", "Its volume ends 14% smaller and its cell's c ends 14% shorter than in the measured structure from which it began. The calculation leaves out thermal and zero-point expansion."]}, "run_times": {"this_property": ["Our DFT code, r²SCAN+rVV10 single point with Bader charges (58 atoms, 84 k-points): 46 s on 16 vCPUs (Intel Xeon)."]}}